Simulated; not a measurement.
{"formula": "Sc2ZrRu3", "space_group": "P-3m1", "property": "orbital make-up of the electronic states", "method": {"name": "r²SCAN, with Löwdin's projections of the states", "program": "our DFT code", "known_error": "In our tests on 61 crystals, our DFT code and VASP agreed within 0.05 eV on a centre and 1 point on a share nine times in ten, but another choice of orbitals often changes a share by 10 to 60% of itself, and typically moves a centre by 0.1 eV, or by 0.3 for an early metal's d and 0.7 for a metal's p."}, "notes": ["Our DFT code projects the states on free atoms' orbitals, made orthogonal by Löwdin's method, and our own script averages over energy, so counts and shares are approximate.", "A shell's centre is the mean energy of the middle 80% of its filled states, over all its element's atoms, and its marks are the means around their 10% and 90% points. Its count includes its share of the bonds, so a formally empty shell has one too.", "Energies are from the Fermi level, and states are counted down to −12 eV, or −17 for Sc 3d and Zr 4d. A shell may have gaps between its marks, so its centre is a mean and needn't be a level. Weight in a distant band can pull a mark far out, and the centre too.", "Densities of states are of both spins, and are converged to about 5%, except beside narrow peaks and in dips. Those at the Fermi level are averaged over about 0.1 eV, so beside a steep edge they take in its tail.", "The rest of the states lies in shells that aren't named, such as most elements' outer s, or in no orbital, as between the atoms. Most metals' empty p shells aren't projected on, so their neighbours' counts and shares take in part of that weight.", "The d shell of Sc is wide enough to take in part of the neighbours' states, so its weight in the filled states and at the Fermi level can be too high."], "values": {"filled_shells": {"Sc 3d": {"electrons_per_atom": 1.8, "centre_eV": -1.86, "lower_mark_eV": -3.4, "upper_mark_eV": -0.4}, "Zr 4d": {"electrons_per_atom": 2.9, "centre_eV": -2.33, "lower_mark_eV": -3.6, "upper_mark_eV": -0.6}, "Ru 4d": {"electrons_per_atom": 7.5, "centre_eV": -1.86, "lower_mark_eV": -3.3, "upper_mark_eV": -0.6}}, "states_at_the_fermi_level_per_eV_per_atom": 0.52, "mean_states_per_eV_per_atom_in_ranges_from_the_fermi_level": {"−1.5 to 0 eV": 1.36, "−0.3 to 0 eV": 0.67, "0 to 0.3 eV": 0.44, "0 to 1.5 eV": 0.28}, "shares_at_the_fermi_level_percent": {"Ru 4d": 35, "Sc 3d": 25, "Zr 4d": 14, "the rest": 26}, "states_at_the_fermi_level_per_eV_per_atom_of_its_element": {"Sc 3d": 0.39, "Zr 4d": 0.42, "Ru 4d": 0.36}}, "structure": {"cell": {"a": 4.548, "c": 11.112}, "sites": [["Sc", "1a", 0, 0, 0], ["Sc", "1b", 0, 0, 0.5], ["Sc", "2d", "1/3", "2/3", 0.1624], ["Zr", "2d", "1/3", "2/3", 0.6689], ["Ru", "2c", 0, 0, 0.2514], ["Ru", "2d", "1/3", "2/3", 0.4166], ["Ru", "2d", "1/3", "2/3", 0.9149]], "relaxed_in": "r²SCAN", "starting_structure": "a calculated one from the Alexandria database"}, "ground_state": {"method": "r²SCAN", "program": "our DFT code", "energy_above_hull_meV_per_atom": 1, "magnetic_order": "none"}, "notes_on_the_results": {"notes": ["Within 1.5 eV of the Fermi level the density of states, per eV and atom and averaged over about 0.1 eV, is highest (1.93) at −1.10 eV. Within 1.5 eV of the Fermi level it is lowest (0.11) at +1.20 eV."]}, "run_times": {"this_property": ["Our DFT code, r²SCAN single point with density of states (12 atoms, 324 k-points, 1,734-point k-mesh for the density of states): 38 s on 16 vCPUs (Intel Xeon)."]}}